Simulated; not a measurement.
{"formula": "Rb2PoTe3O12", "space_group": "R-3m", "property": "refractive index and optical absorption", "method": {"name": "r²SCAN by independent particles, moved to HSE06's gap, without excitons, local fields, phonons or spin–orbit coupling", "program": "dft", "known_error": "In our tests on 54 crystals with direct gaps over 1.2 eV, it missed the refractive index measured below the gap by 3% on average, while Abbe numbers were about a quarter too high, and absorption near the edge was often only half the measured."}, "notes": ["If p, d or f levels of Po and Te form a band edge, spin–orbit coupling mixes them, which can shrink the spread between polarisations.", "The onsets share the error of HSE06's gap. In our tests on 150 semiconductors to which it gave 1 to 4 eV, HSE06 missed the measured gap by 0.3 eV on average, and was up to about 1 eV too narrow in ionic ones.", "Coordinates of k are in the reciprocal axes of the conventional cell.", "The remaining notes are on the crystal's structure and ground state.", "Nearly all the compounds of Po from which the hull is built are copies of like elements' compounds, so a missing competing phase is likelier than usual."], "caution": "Some of these results are doubtful; see the notes after them.", "structure": {"cell": {"a": 7.301, "c": 18.461}, "sites": [["Rb", "6c", 0, 0, 0.3816], ["Po", "3a", 0, 0, 0], ["Te", "9d", 0.5, 0, 0.5], ["O", "18h", 0.1315, 0.8685, 0.1803], ["O", "18h", 0.1461, 0.8539, 0.9345]], "relaxed_in": "r²SCAN", "starting_structure": "a guess, made by putting other elements into another crystal's structure, with its cell estimated from like compounds, by learned potentials and a fit to DFT's volumes"}, "values": {"refractive_index_at_long_wavelengths": 1.95, "electronic_permittivity": 3.82, "refractive_index_at_589_nm": 2.03, "refractive_index_at_589_nm_by_polarisation": {"across c": 2.02, "along c": 2.07}, "birefringence_at_long_wavelengths": 0.037, "birefringence_at_589_nm": 0.053, "abbe_number": 14, "onset_of_direct_absorption_at_1_per_μm_eV": 3.23, "onset_above_band_gap_eV": 0.12, "onset_of_direct_absorption_at_10_per_μm_eV": 3.59, "direct_absorption_at_589_nm_per_μm": 0, "efficiency_of_an_ideal_solar_cell_0.5_μm_thick_by_direct_absorption_percent": 2.5}, "ground_state": {"method": "r²SCAN", "program": "dft", "energy_above_hull_meV_per_atom": 0, "magnetic_order": "none"}, "notes_on_the_results": {"notes": ["Every transition is moved up by 0.80 eV, which makes the least direct gap 3.23 eV, as in HSE06. The band gap in HSE06 is 3.11 eV, and without phonons nothing is absorbed between the two.", "The transition across r²SCAN's least direct gap, at the zone-boundary point k = (0, 0, 1.5), is allowed: its Kane energy 2|p|²/m is 1.86 eV, as a mean over polarisations (0.00 across c and 5.6 along c).", "Some polarisation reaches 1 per μm at 3.23 eV, and at 3.53 eV all of them do, a spread of 0.30 eV. By axis, it is first reached at 3.53 eV across c and 3.23 eV along c.", "Up to 10 eV, the mean ε₂, smoothed by 0.1 eV, has peaks of 3.8 at 3.8 eV, 3.9 at 6.1 eV, 3.3 at 7.3 eV and 3.9 at 9.5 eV.", "Sunlight (AM1.5G) offers 1.3 mA/cm² above the band gap of 3.11 eV, of which a film 500 nm thick on a mirror, with no reflection at its front, absorbs 1.0 by direct transitions. With only the radiative loss of a perfect absorber with that gap, a film's efficiency would be 2.5%.", "Spin–orbit coupling, which is left out, narrows the least direct gap by 0.10 eV, and may move the onsets by as much.", "The remaining notes are on the crystal's structure and ground state.", "Spin–orbit coupling narrows the gap in r²SCAN little, if at all. In our tests on such compounds of Pb, Bi or Po, that gap was typically 20 to 30% narrower than HSE06's, which may itself be too wide."]}, "run_times": {"this_property": ["HSE06 single point with band energies (18 atoms, 50 k-points, bands at 2 k-points): 66 s on 16 vCPUs (Intel Xeon).", "r²SCAN single point with independent-particle optics, 2 runs (18 atoms, 4×4×4 k-mesh): 22 s (1 k-point for the optics, 27 empty bands) and 8.8 min (59 empty bands, k·p interpolation between the k-points) on 4 vCPUs (Intel Xeon).", "Together these used 54 vCPU-minutes."]}}